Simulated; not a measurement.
{"formula": "Tl(NH3)2Cl", "space_group": "C2/c", "property": "lattice thermal conductivity", "of": {"temperature_K": 600}, "method": {"name": "the phonons' Boltzmann equation by relaxation times, with three-phonon and isotope scattering, and wave-like tunnelling between branches, on forces from r²SCAN+rVV10", "program": "The DFT code and phono3py 4.13, with our own scripts for the force constants", "known_error": "In our tests near 300 K, some in PBEsol, crystals that were too anharmonic for this method or had imaginary modes came out at 0.3 to 4 times the measured value."}, "notes": ["The crystal is taken as perfectly ordered, and any mixing of its elements on one kind of site, as in a solid solution, would usually lower the conductivity, and greatly if their masses differ widely.", "Hydrogen's zero-point motion is large, and its effect on the force constants is left out.", "Wavevectors q are in the reciprocal axes of the conventional cell.", "The vibrations are calculated without spin–orbit coupling, which can shift them with such heavy atoms.", "The remaining notes are on the crystal's structure and ground state.", "Without spin–orbit coupling, the gap in r²SCAN+rVV10 of a halide of Tl or Pb is typically about 10% too narrow.", "With spin–orbit coupling a gap in r²SCAN+rVV10 is usually too narrow, so it needn't be nearer the real one than the gap without."], "caution": "Some of these results are doubtful; see the notes after them.", "structure": {"cell": {"a": 9.561, "b": 8.851, "c": 5.827, "beta": 84}, "sites": [["Tl", "4e", 0, 0.1604, 0.25], ["N", "8f", 0.1823, 0.3765, 0.1951], ["H", "8f", 0.134, 0.5233, 0.7388], ["H", "8f", 0.212, 0.3799, 0.0229], ["H", "8f", 0.2295, 0.1364, 0.7231], ["Cl", "4e", 0, 0.7111, 0.25]], "relaxed_in": "r²SCAN+rVV10", "starting_structure": "a calculated one from the Alexandria database"}, "values": {"conductivity_W_per_m_K": null}, "ground_state": {"method": "r²SCAN+rVV10", "program": "dft", "energy_above_hull_meV_per_atom": 9, "magnetic_order": "none"}, "notes_on_the_results": {"notes": ["The conductivity isn't settled, since the fitted force constants give imaginary phonons, among them one of 8i cm⁻¹ at q = (1/2, 0, 0) (in the Brillouin zone of C2/c), moving the atoms mostly along c, with 43% of its kinetic energy on N, 29% on Cl, 16% on H and 12% on Tl, which may be the fit's error or a real instability.", "With the imaginary modes simply left out, phono3py gives 2.2 W/(m K) at 600 K, as a mean over directions, with principal values from 1.2 to 3.7. That is by relaxation times and tunnelling, and without four-phonon scattering. It may be far off, and counts as no value. In our test in DFT, five real crystals with modes of up to 110i cm⁻¹ came out at 0.3 to 1.9 times their measured conductivities.", "In its harmonic spectrum, by frozen waves, a mode at Γ or on the zone's boundary is too soft, beside the calculation's noise, to be sure of its frequency or that it's real."]}, "run_times": {"this_property": ["Drawing of randomly displaced supercells: 3 s on 4 vCPUs (AMD EPYC).", "r²SCAN+rVV10 single point, 74 runs: from 4 s (80 atoms, 4 k-points) to 20 s (100 atoms, 4 k-points) on 16 vCPUs, summing to 11 min.", "r²SCAN DFPT permittivity and Born charges with their ground state (20 atoms, 48 k-points, further k-points of its own for the field's response): 13 s on 16 vCPUs (Intel Xeon).", "phono3py, harmonic phonons, after a fit of force constants to given forces (20 atoms, 350 q-points): 1.7 min on 16 vCPUs (Intel Xeon).", "phono3py, phonon Boltzmann transport by relaxation times with three-phonon scattering, after a fit of force constants to given forces (20 atoms, 350 q-points): 4.9 min on 16 vCPUs (AMD EPYC).", "Together these used 4.8 vCPU-hours."]}}